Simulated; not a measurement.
{"formula": "Sc5Ag4Si6", "space_group": "Immm", "property": "electric field gradients and quadrupole couplings", "method": {"name": "r²SCAN", "program": "dft", "known_error": "In our tests on 74 crystals, none a known magnet or with a U, 83 quadrupole couplings lay typically 10% from the measured ones, but small ones can be far off, and in four salts with nearly degenerate d orbitals Fe's Mössbauer splittings were mostly 1.6 to 3 times too large."}, "notes": ["The gradients are for atoms at rest. Vzz is the tensor's principal value of largest size. A coupling is the size of eQVzz/h, for the isotope's tabulated quadrupole moment Q (Stone, IAEA, INDC(NDS)-0833, 2021). A site's number counts its element's sites in the structure's order.", "The gradients are those of the magnetic state, whose order, uneven filling of the orbitals or slight distortion can give a site a gradient or an asymmetry that the structure's symmetry forbids. Where it makes a site's atoms differ, the largest is given. An NQR line leaves out the hyperfine field of that order, which would split it."], "caution": "Some of these results are doubtful; see the notes after them.", "values": {"sites": {"Sc1": {"Vzz_1e21_V_per_m2": 1.39, "asymmetry": 0.36, "Vzz_axis": "along b", "isotope": "45Sc", "quadrupole_coupling_size_MHz": 7.41, "highest_NQR_line_MHz": 1.57}, "Sc2": {"Vzz_1e21_V_per_m2": -1.9, "asymmetry": 0.59, "Vzz_axis": "along b", "isotope": "45Sc", "quadrupole_coupling_size_MHz": 10.1, "highest_NQR_line_MHz": 2.08}, "Sc3": {"Vzz_1e21_V_per_m2": 1.76, "asymmetry": 0.64, "Vzz_axis": "along b", "isotope": "45Sc", "quadrupole_coupling_size_MHz": 9.39, "highest_NQR_line_MHz": 1.92}, "Ag": {"Vzz_1e21_V_per_m2": -2.85, "asymmetry": 0.81}, "Si1": {"Vzz_1e21_V_per_m2": -2.08, "asymmetry": 0.32}, "Si2": {"Vzz_1e21_V_per_m2": 2.42, "asymmetry": 0.33}}}, "structure": {"cell": {"a": 4.041, "b": 9.765, "c": 13.379}, "sites": [["Sc", "2a", 0, 0, 0], ["Sc", "4h", 0, 0.1689, 0.5], ["Sc", "4i", 0, 0, 0.2692], ["Ag", "8l", 0, 0.2711, 0.1701], ["Si", "4j", 0.5, 0, 0.4133], ["Si", "8l", 0, 0.3817, 0.3623]], "relaxed_in": "r²SCAN", "starting_structure": "a calculated one, made by putting other elements into a structure from the Materials Project or the Crystallography Open Database and relaxing it with the learned potential PET-OMat"}, "ground_state": {"method": "r²SCAN", "program": "dft", "energy_above_hull_meV_per_atom": 58, "magnetic_order": "ferromagnetic", "kind_of_order_is_decided_in_this_method": false}, "notes_on_the_results": {"notes": ["At Ag, Si1 and Si2, a coarser mesh of k-points may change the gradient by up to a quarter, or by 0.04 × 10²¹ V/m² where it is small.", "Where the asymmetry is near 1, Vzz's sign and axis say little.", "The remaining notes are on the crystal's structure and ground state.", "The magnetic order is undecided, since the lowest states are too close to rank with confidence. DFT often gives a metal weak moments that the real one lacks, so this one's may not be real."]}, "run_times": {"this_property": ["r²SCAN single point with electric field gradients, 2 runs (15 atoms, spin-polarised): 32 s (375 k-points) and 79 s (768 k-points) on 16 vCPUs."]}}